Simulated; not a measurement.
{"formula": "AgCu2PS4", "space_group": "Pmn2_1", "property": "thermal expansion", "method": {"name": "the quasi-harmonic approximation to first order (Grüneisen's relation), by finite displacements in r²SCAN", "program": "The DFT code for the forces and stresses, with our own scripts for the phonons and their sums", "known_error": "In our test of r²SCAN on 31 insulators without moments, mostly simple and all bonded in three dimensions, the mean coefficient near 300 K was typically 9% from the measured one, and nine in ten were within 20%, while the seven whose axes were compared, all uniaxial, were typically 1 × 10⁻⁶/K off along an axis and 4 at worst, which a crystal that expands more may exceed."}, "notes": ["The phonons are frozen waves at 4 special wavevectors, in supercells of up to 32 atoms, with the crystal pulled and pushed by up to 0.8%.", "The modes and the stiffness are kept as at 0 K, so above 300 K a real crystal's coefficient usually rises further than these do.", "The full quasi-harmonic approximation, which lets the crystal soften as it swells, tends to overshoot in insulators. Here the full approximation takes each frequency as a straight line in the strain. In our test on seven cubic crystals, a fifth to a third of its rise over the first-order value came from that simplification.", "The listed modes are at the volume of 0 K, and their Grüneisen parameters are for pressure from all sides. A single mode's is less sure than a group's, above all at a low frequency.", "Left out are defects, melting and other changes of phase, and any anharmonicity beyond the modes' shift with strain.", "A mean coefficient is over the directions, and at one temperature unless a range is named. The bulk moduli are Reuss's bound. Those at 0 and 300 K are the static lattice's at those temperatures' volumes, so they have only the softening that comes from swelling. The modes are grouped by frequency, and their Grüneisen parameters are weighted by heat capacity. Those, the thermal pressures and any compliances are at the volume of 0 K with zero-point motion, and the mean coefficient is the thermal pressure over three times the modulus there.", "Wavevectors q are in the reciprocal axes of the conventional cell.", "The remaining notes are on the crystal's structure and ground state.", "r²SCAN puts Cu's and Ag's filled d levels too high, so such a compound's gap is typically 0.6 to 1.1 eV too narrow, and can close."], "caution": "Some of these results are doubtful; see the notes after them.", "values": {"mean_linear_expansion_at_300_K_1e-6_per_K": 12.8, "expansion_by_axis_at_300_K_1e-6_per_K": {"a": 20, "b": 9.0, "c": 9.1}, "thermal_pressure_by_axis_at_300_K_MPa_per_K": {"a": 3.2, "b": 2.6, "c": 2.8}, "compliances_at_0_K_per_TPa": {"S11": 14.0, "S22": 13.5, "S33": 8.91, "S12": -6.29, "S13": -3.16, "S23": -2.06}, "mean_linear_expansion_by_temperature_1e-6_per_K": {"100 K": 7.3, "200 K": 11.3, "300 K": 12.8, "400 K": 13.4, "500 K": 13.7, "700 K": 14.0, "1000 K": null, "1300 K": null}, "mean_linear_expansion_from_300_to_1000_K_1e-6_per_K": null, "fully_quasi_harmonic_expansion_at_300_K_1e-6_per_K": 13.7, "mean_gruneisen_parameter_at_300_K": 1.44, "mean_frequency_by_third_of_the_modes_cm-1": {"lowest": 73, "middle": 201, "highest": 376}, "gruneisen_parameter_by_third_of_the_modes": {"lowest": 1.0, "middle": 2.0, "highest": 1.3}, "part_of_mean_expansion_by_third_of_the_modes_1e-6_per_K": {"lowest": 3.4, "middle": 6.0, "highest": 3.4}, "thermal_pressure_at_300_K_MPa_per_K": 2.9, "zero_point_swelling_percent_of_volume": 0.68, "volume_at_300_K_Å3_per_atom": 18.73, "density_at_300_K_g_per_cm3": 4.37, "static_bulk_modulus_GPa": 77, "bulk_modulus_at_0_K_GPa": 75, "bulk_modulus_at_300_K_GPa": 72, "heat_capacity_at_constant_pressure_at_300_K_J_per_K_mol_atoms": 22.6, "specific_heat_at_300_K_J_per_g_K": 0.459, "calculated_wavevectors": [{"at": "q = (1/2, 0, 0)", "percent_of_zone": 25.0, "modes_as_cm-1_and_gruneisen_parameter": [[39, -0.3], [39, -0.3], [47, 0.6], [47, 0.6], [54, 0.1], [54, 0.1], [63, 1.1], [63, 1.1], [78, 1.5], [78, 1.5], [91, 1.8], [91, 1.8], [96, 1.9], [96, 1.9], [103, 1.6], [103, 1.6], [112, 2.2], [112, 2.2], [159, 1.9], [159, 1.9], [169, 2.1], [169, 2.1], [191, 2.41], [191, 2.41], [206, 1.9], [206, 1.9], [230, 1.87], [230, 1.87], [254, 2.07], [254, 2.07], [263, 1.7], [263, 1.7], [275, 0.96], [275, 0.96], [296, 1.7], [296, 1.7], [305, 1.32], [305, 1.32], [309, 1.52], [309, 1.52], [375, 1.25], [375, 1.25], [472, 1.18], [472, 1.18], [478, 1.26], [478, 1.26], [503, 1.04], [503, 1.04]]}, {"at": "q = (1/2, 1/2, 0)", "percent_of_zone": 25.0, "modes_as_cm-1_and_gruneisen_parameter": [[44, -0.3], [44, -0.3], [50, 0.9], [50, 0.9], [57, 1.5], [57, 1.5], [64, 0.0], [64, 0.0], [74, 0.9], [74, 0.9], [88, 1.5], [88, 1.5], [105, 1.9], [105, 1.9], [107, 2.0], [107, 2.0], [112, 2.3], [112, 2.3], [157, 2.2], [157, 2.2], [186, 1.56], [186, 1.56], [192, 2.31], [192, 2.31], [210, 2.13], [210, 2.13], [221, 1.73], [221, 1.73], [251, 1.9], [251, 1.9], [267, 1.82], [267, 1.82], [270, 1.11], [270, 1.11], [292, 1.74], [292, 1.74], [301, 1.31], [301, 1.31], [311, 1.57], [311, 1.57], [374, 1.24], [374, 1.24], [474, 1.23], [474, 1.23], [478, 1.17], [478, 1.17], [509, 1.03], [509, 1.03]]}, {"at": "q = (1/2, 0, 1/2)", "percent_of_zone": 25.0, "modes_as_cm-1_and_gruneisen_parameter": [[44, -0.1], [44, -0.1], [50, 0.6], [50, 0.6], [55, 0.6], [55, 0.6], [68, 0.9], [68, 0.9], [73, 0.6], [73, 0.6], [89, 1.5], [89, 1.5], [96, 1.6], [96, 1.6], [105, 2.2], [105, 2.2], [123, 2.1], [123, 2.1], [164, 2.3], [164, 2.3], [178, 2.28], [178, 2.28], [192, 1.58], [192, 1.58], [207, 1.71], [207, 1.71], [228, 2.18], [228, 2.18], [251, 2.02], [251, 2.02], [269, 1.83], [269, 1.83], [276, 1.0], [276, 1.0], [292, 1.62], [292, 1.62], [297, 1.58], [297, 1.58], [307, 1.46], [307, 1.46], [376, 1.26], [376, 1.26], [475, 1.18], [475, 1.18], [485, 1.13], [485, 1.13], [502, 1.05], [502, 1.05]]}, {"at": "q = (1/2, 1/2, 1/2)", "percent_of_zone": 25.0, "modes_as_cm-1_and_gruneisen_parameter": [[43, -0.5], [43, -0.5], [55, 2.3], [55, 2.3], [58, 0.6], [58, 0.6], [68, 0.5], [68, 0.5], [78, 0.7], [78, 0.7], [91, 1.8], [91, 1.8], [93, 1.3], [93, 1.3], [104, 1.9], [104, 1.9], [128, 2.2], [128, 2.2], [170, 2.05], [170, 2.05], [188, 1.95], [188, 1.95], [190, 1.81], [190, 1.81], [214, 1.81], [214, 1.81], [221, 2.07], [221, 2.07], [256, 1.83], [256, 1.83], [265, 2.03], [265, 2.03], [269, 1.06], [269, 1.06], [290, 1.54], [290, 1.54], [297, 1.64], [297, 1.64], [310, 1.52], [310, 1.52], [373, 1.27], [373, 1.27], [484, 1.1], [484, 1.1], [488, 1.17], [488, 1.17], [501, 1.02], [501, 1.02]]}]}, "structure": {"cell": {"a": 7.634, "b": 6.267, "c": 6.176}, "sites": [["Ag", "2a", 0, 0.1481, 0], ["Cu", "4b", 0.2486, 0.3189, 0.501], ["P", "2a", 0, 0.813, 0.5087], ["S", "2a", 0, 0.1344, 0.5936], ["S", "2a", 0, 0.7789, 0.1741], ["S", "4b", 0.2204, 0.6624, 0.6334]], "relaxed_in": "r²SCAN", "starting_structure": "a calculated one from the Materials Project"}, "ground_state": {"method": "r²SCAN", "program": "dft", "energy_above_hull_meV_per_atom": 0, "magnetic_order": "none"}, "notes_on_the_results": {"notes": ["As a check, a set that samples the zone more coarsely (2 special wavevectors, in supercells of up to 32 atoms) gives a mean coefficient of 12.2 × 10⁻⁶/K and a mean Grüneisen parameter of 1.38, both at 300 K. Along an axis the two sets' coefficients differ by up to 0.9 × 10⁻⁶/K. Both sets were chosen by the learned potentials PET-OMAD and PET-MAD, which give 13.0 and 12.4 × 10⁻⁶/K for the mean coefficient at 300 K, on structures that the potentials relaxed and DFT didn't.", "By 1000 K its length along an axis has changed by over 1.7%, beyond which this first-order theory isn't trusted. At face value, and if the crystal stays solid, its mean coefficients in 10⁻⁶/K are 14.1 at 1000 K, 14.2 at 1300 K and an average of 13.8 from 300 to 1000 K, none of which is counted as a result.", "In the coarser set of wavevectors, the Grüneisen parameters of the groups of modes differ by up to 0.15, and their mean frequencies by up to 3%.", "Modes with a negative Grüneisen parameter cancel 1% of what the rest adds to the mean coefficient. In the coarser set that share is 0%.", "In DFT the crystal has no imaginary mode at the wavevectors that were calculated for these numbers, near the volume that zero-point motion gives it. It is stable throughout the zone in the learned potentials PET-OMAD, PET-MAD and PET-OMat, on structures that the potentials relaxed and DFT didn't.", "A separate calculation of its harmonic spectrum, by frozen waves, found no imaginary mode at its own wavevectors."]}, "run_times": {"this_property": ["The learned potential PET-OMAD, relaxation, and quasi-harmonic phonons in supercells (16-atom unit cell): 2.3 min on 4 vCPUs (Intel Xeon).", "The learned potential PET-MAD, relaxation, and quasi-harmonic phonons in supercells (16-atom unit cell): 2.6 min on 4 vCPUs (Intel Xeon).", "The learned potential PET-OMat, relaxation, and quasi-harmonic phonons in supercells (16-atom unit cell): 2.4 min on 4 vCPUs (Intel Xeon).", "r²SCAN single point, 42 runs (16 atoms, 72 k-points): 23 to 31 s each on 4 vCPUs (AMD EPYC), summing to 19 min.", "r²SCAN single point, 456 runs (32 atoms): from 15 s (36 k-points) to 39 s (48 k-points) on 16 vCPUs, summing to 3.4 h.", "Together these used 57 vCPU-hours."]}}